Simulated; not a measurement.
{"formula": "SbCNS3F6", "space_group": "P-1", "property": "refractive index and optical absorption", "method": {"name": "r²SCAN+rVV10 by independent particles, moved to HSE06's gap, without excitons, local fields, phonons or spin–orbit coupling", "program": "dft", "known_error": "We have no test on magnets, and in our tests on 54 other crystals with direct gaps over 1.2 eV, it missed the refractive index measured below the gap by 3% on average."}, "notes": ["In a magnet one shift for all transitions is crude, and those within an ion's own shell, which colour many such crystals, are missing. If p, d or f levels of Sb form a band edge, spin–orbit coupling mixes them, which can brighten a weak or forbidden transition, though not one that parity forbids.", "The onsets rest on HSE06's gap, which is too narrow in such crystals, and leave out excitons, which lower a real edge and so take back much of that error, or reverse it. In our two tests, that gap lay 0.3 and 0.4 eV above the measured edge of absorption.", "The remaining notes are on the crystal's structure and ground state.", "A non-collinear magnetic order, of which none was calculated, may be lower.", "r²SCAN+rVV10 can choose the wrong magnetic order, or give one to a crystal that really has none."], "caution": "The crystal's structure or ground state is in some doubt; see the notes after the results.", "structure": {"cell": {"a": 5.178, "b": 8.153, "c": 9.207, "alpha": 98.59, "beta": 93.81, "gamma": 106.04}, "sites": [["Sb", "2i", 0.0185, 0.1506, 0.2696], ["C", "2i", 0.4921, 0.4548, 0.9251], ["N", "2i", 0.3435, 0.4841, 0.82], ["S", "2i", 0.3274, 0.3931, 0.6526], ["S", "2i", 0.3184, 0.6928, 0.1028], ["S", "2i", 0.4123, 0.7609, 0.3256], ["F", "2i", 0.0258, 0.9169, 0.2192], ["F", "2i", 0.0303, 0.3867, 0.3293], ["F", "2i", 0.1467, 0.9023, 0.5597], ["F", "2i", 0.1854, 0.2091, 0.1009], ["F", "2i", 0.3228, 0.9036, 0.8404], ["F", "2i", 0.3628, 0.2071, 0.3845]], "relaxed_in": "r²SCAN+rVV10", "starting_structure": "a measured one from the Crystallography Open Database"}, "values": {"refractive_index_at_long_wavelengths": 2.0, "electronic_permittivity": 4.01, "refractive_index_at_589_nm": 1.73, "refractive_index_at_589_nm_by_polarisation": {"at 29° from a": 1.09, "at 17° from b": 1.86, "at 19° from c": 2.08}, "birefringence_at_long_wavelengths": 0.561, "birefringence_at_589_nm": 0.985, "abbe_number": null, "onset_of_direct_absorption_at_1_per_μm_eV": 1.6, "onset_above_band_gap_eV": 0.0, "onset_of_direct_absorption_at_10_per_μm_eV": 1.6, "direct_absorption_at_589_nm_per_μm": 0, "efficiency_of_an_ideal_solar_cell_0.5_μm_thick_by_direct_absorption_percent": 15.7}, "ground_state": {"method": "r²SCAN+rVV10", "program": "dft", "energy_above_hull_meV_per_atom": 87, "magnetic_order": "antiferromagnetic"}, "notes_on_the_results": {"notes": ["Every transition is moved up by 0.79 eV, which makes the least direct gap 1.60 eV, as in HSE06. That is also its band gap.", "The transition across r²SCAN+rVV10's least direct gap is weak: its Kane energy 2|p|²/m is 0.18 eV, as a mean over polarisations. The first transition at that point whose mean Kane energy is 1 eV or more lies 3.01 eV higher. But absorption is strong just above that gap, so the transition across the least direct gap doesn't describe the edge.", "The polarisations' onsets lie close together: their spread, from where one reaches 1 per μm to where all do, is 0.02 eV.", "Up to 9 eV, the mean ε₂, smoothed by 0.1 eV, has 7 peaks, of which the lowest in energy and the most prominent are 4.7 at 1.7 eV, 1.9 at 2.7 eV, 2.4 at 3.3 eV and 3.4 at 4.5 eV.", "The mean index rises by 0.9769 from 656 to 486 nm, for an Abbe number of 0.8, which doesn't count, since the crystal absorbs at or near those wavelengths.", "Sunlight (AM1.5G) offers 25.6 mA/cm² above the band gap of 1.60 eV, of which a film 500 nm thick on a mirror, with no reflection at its front, absorbs 13.3. With only the radiative loss of a perfect absorber with that gap, a film's efficiency would be 15.7%.", "The remaining notes are on the crystal's structure and ground state.", "Its volume ends 8% smaller and its cell's a ends 8% shorter than in the measured structure from which it began. The calculation leaves out thermal and zero-point expansion.", "Where a spin is spread over several atoms, as here, the gap in r²SCAN+rVV10 was typically about half of HSE06's in our tests."]}, "run_times": {"this_property": ["HSE06 single point with band energies (48 atoms, 12 k-points, bands at 10 k-points, spin-polarised): 3.8 min on 32 vCPUs (Intel Xeon).", "r²SCAN+rVV10 single point with independent-particle optics (48 atoms, 60 k-points, 320 bands, k·p interpolation between the k-points, spin-polarised): 2.3 min on 16 vCPUs (AMD EPYC).", "r²SCAN+rVV10 single point with independent-particle optics (48 atoms, 60 k-points, 1 k-point for the optics, 62 empty bands, spin-polarised): 1.9 min on 16 vCPUs (AMD EPYC).", "Together these used 3.1 vCPU-hours."]}}